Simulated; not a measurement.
{"formula": "Hf2Sb2S7", "space_group": "Imm2", "property": "Bader charges", "method": {"name": "r²SCAN+rVV10, with Bader's analysis of the density", "program": "our DFT code", "known_error": "In our tests on over 100 crystals, our DFT code's and VASP's mean charges of an element differed by 0.01 e in the median, and by about 0.3 e at most, in perchlorates, where our DFT code's match a calculation with all the electrons."}, "notes": ["Sites are numbered by element in the order of the structure's list, and are given only where an element's atoms differ by 0.05 e or more.", "A Bader charge is not an oxidation state: in a salt it's usually smaller, and in an alloy it also counts how the atoms share the space.", "Our own script averages the atoms' charges, and gives any maximum of the density on a bond between two like atoms of a non-metal or metalloid to those atoms.", "The values leave out spin–orbit coupling.", "The remaining notes are on the crystal's structure and ground state.", "The gap in r²SCAN+rVV10 is typically 20 to 30% too narrow, by our tests."], "caution": "The crystal's structure or ground state is in some doubt; see the notes after the results.", "structure": {"cell": {"a": 3.657, "b": 13.549, "c": 11.287}, "sites": [["Hf", "2a", 0, 0, 0], ["Hf", "2b", 0, 0.5, 0.2073], ["Sb", "4d", 0, 0.2152, 0.4946], ["S", "2a", 0, 0, 0.5453], ["S", "4d", 0, 0.1114, 0.8259], ["S", "4d", 0, 0.3078, 0.1411], ["S", "4d", 0, 0.3897, 0.5859]], "relaxed_in": "r²SCAN+rVV10", "starting_structure": "a calculated one from the Alexandria database"}, "values": {"mean_charges_e": {"Hf": 2.19, "Sb": 1.21, "S": -0.97}, "charges_of_unlike_sites_e": {"S1": -1.06, "S2": -1.08, "S3": -0.77, "S4": -1.01}, "mean_basin_volumes_Å3": {"Hf": 12.5, "Sb": 26.8, "S": 26.0}}, "ground_state": {"method": "r²SCAN+rVV10", "program": "our DFT code", "energy_above_hull_meV_per_atom": 116, "magnetic_order": "none"}, "notes_on_the_results": {"notes": ["The basins leave out 7% of the cell, where the density is under 0.001 electrons per bohr³.", "The remaining notes are on the crystal's structure and ground state.", "The crystal's relaxation moved far from the starting structure."]}, "run_times": {"this_property": ["Our DFT code, r²SCAN+rVV10 single point with Bader charges (11 atoms, 160 k-points): 41 s on 4 vCPUs (AMD EPYC)."]}}